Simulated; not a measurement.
{"formula": "In2TiTa2S6", "space_group": "C2/m", "property": "band gap", "method": {"name": "HSE06, without phonons or spin–orbit coupling, but for the values that name the coupling", "program": "dft", "known_error": "In our tests HSE06 closed several narrow gaps, of up to 0.3 eV, and an optical one of 0.75 eV. A zero can also be false where the real crystal has a lower symmetry."}, "notes": ["The calculation keeps the crystal's symmetry, so it could miss a gap that needs orbitals or charges to order, or atoms to pair."], "values": {"band_gap_eV": 0.0, "band_gap_with_spin_orbit_eV": 0.0}, "structure": {"cell": {"a": 5.947, "b": 10.275, "c": 8.339, "beta": 104.65}, "sites": [["In", "4g", 0, 0.2765, 0], ["Ti", "2c", 0, 0, 0.5], ["Ta", "4h", 0, 0.3591, 0.5], ["S", "4i", 0.3857, 0, 0.7001], ["S", "8j", 0.1044, 0.1688, 0.326]], "relaxed_in": "r²SCAN", "starting_structure": "a calculated one from the Alexandria database"}, "ground_state": {"method": "r²SCAN", "program": "dft", "energy_above_hull_meV_per_atom": 111, "band_gap_eV": 0.0, "band_gap_with_spin_orbit_eV": 0.0, "magnetic_order": "none"}, "notes_on_the_results": {"notes": ["When HSE06 is made self-consistent with spin–orbit coupling, there is still no gap."]}, "run_times": {"this_property": ["HSE06 single point with band energies (11 atoms, 75 k-points, bands at 10 k-points): 48 s on 16 vCPUs (Intel Xeon).", "HSE06 single point (11 atoms, 75 k-points): 36 s on 16 vCPUs (Intel Xeon).", "r²SCAN+SOC single point with band energies (11 atoms, 135 k-points, with a search for the band edges over many further k-points): 76 s on 16 vCPUs (Intel Xeon).", "HSE06+SOC single point with band energies (11 atoms, 75 k-points, bands at 5 k-points): 3.6 min on 32 vCPUs (Intel Xeon).", "Together these used 2.7 vCPU-hours."]}}